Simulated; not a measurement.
{"formula": "Pt3Ga", "space_group": "I4/mcm", "property": "surface energy and work function", "of": {"face": "(1 0 1)", "termination": "Pt, with PtGa at 0.20 Å beneath it as cut"}, "method": {"name": "r²SCAN on a slab", "program": "dft", "known_error": "In our r²SCAN tests, work functions were 0.2 eV too low on average and up to 0.7 (37 faces of 16 crystals), and five elements' mean surface energies within 21% of measurement; compounds' are untested."}, "notes": ["The surface stress is rough: in our test on one face of a metal, it went from 0.8 to 1.9 N/m with the mesh and the thickness.", "The cut breaks 22.6 Pt–Ga (2.55 to 3.02 Å) and 22.6 Pt–Pt (2.79 to 2.80 Å) bonds per nm², for the two new faces together.", "The slab is bare and stoichiometric. A learned potential (PET-OMat) chose its cut and starting positions, from which r²SCAN relaxed it. A reconstruction may have been missed, and no other thickness was tried.", "The values leave out spin–orbit coupling.", "The remaining notes are on the crystal's structure and ground state.", "A measured crystal that otherwise matches it is reported with a distortion to a lower symmetry, which the calculated one lacks."], "structure": {"cell": {"a": 5.495, "c": 7.935}, "sites": [["Pt", "4a", 0, 0, 0.25], ["Pt", "8h", 0.2063, 0.7063, 0], ["Ga", "4b", 0, 0.5, 0.25]], "relaxed_in": "r²SCAN", "starting_structure": "a calculated one from the Materials Project", "slab": {"atoms": 24, "thickness_A": 13.6, "surface_cell": {"a": 5.49, "b": 5.55, "gamma": 119.7}}}, "values": {"surface_energy_J_per_m2": 1.64, "work_function_eV": 5.15, "tensile_surface_stress_averaged_over_directions_N_per_m": 3.2, "outer_atoms_move_out_from_slab_middle_A": {"Pt": -0.1}}, "ground_state": {"method": "r²SCAN", "program": "dft", "energy_above_hull_meV_per_atom": 0, "magnetic_order": "none"}, "run_times": {"this_property": ["The learned potential PET-OMat, first guess at the structure, which DFT may not use (8 atoms): 10 s on 4 vCPUs (AMD EPYC).", "The learned potential PET-OMat, screening and relaxations of candidate slabs, 3 runs (at most 112 atoms): from 30 s (1 face) to 3.5 min (12 faces) on 16 vCPUs (AMD EPYC), summing to 4.8 min.", "r²SCAN relaxation in a fixed cell, 5 runs (24 atoms, 49 k-points, cell with vacuum, 5 steps): 20 to 38 s each on 16 vCPUs, summing to 2.4 min.", "r²SCAN single point, 5 runs (24 atoms, 100 k-points, cell with vacuum): 34 to 74 s each on 16 vCPUs, summing to 4.7 min.", "r²SCAN single point, 3 runs (8 atoms): from 2.2 min (1,500 k-points) to 2.7 min (1,700 k-points) on 4 vCPUs (Intel Xeon), summing to 7.4 min.", "Together these used 3.7 vCPU-hours.", "These runs were for 5 cuts of its faces together."]}}